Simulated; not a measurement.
{"property": "hyperfine couplings of a paramagnetic defect, as ESR and ENDOR would see them", "host": "β-Ga₂O₃", "formula": "Ga2O3", "defect": "Ca on a site of Ga next to an interstitial H", "symbol": "Ca_Ga–H_i", "charge": 1, "spin_S": "1/2", "lies_on": "site 2 of Ga's 2 kinds (6 O at a mean 2.00 Å in the crystal)", "method": "Every coupling is calculated by DFT, and not measured, in the plane-wave PAW program VASP 6.6.1 (a patched build), with the tensors as in Szász, Hornos, Marsman and Gali (Phys. Rev. B 88, 075202). Each is under its method's name: the screened hybrid HSE06; DD-PBE0, an unscreened hybrid with a share of 1/ε∞ = 0.265 of exact exchange (with ε∞ from r²SCAN in our DFT code); the meta-GGA r²SCAN; or the GGA PBEsol. With less exact exchange a trapped carrier tends to spread further. The cell has 170 sites, on r²SCAN's lattice from our DFT code, with the Γ point alone, a cutoff of 405 eV and the PAW files Ca_sv_GW, Ga_d_GW, H and O. The starting structure and the spin came from an earlier search over sites, shapes and spins, in r²SCAN and HSE06 in our DFT code. HSE06 relaxed it at that spin, aiming at forces under 0.05 eV/Å. Each method was then made self-consistent at that one structure and spin, from HSE06's orbitals. The contact term includes VASP's perturbative term for the core's polarisation at O, which VASP finds with a GGA's potential in every method. It leaves out the frozen core's polarisation at Ca and Ga. The calculation is scalar-relativistic, with no spin–orbit coupling, and so has no g shift and no orbital term. It has no vibrations either. Nuclear spins, moments and abundances are from EasySpin's table, after Stone (IAEA INDC(NDS)-0658 and 0650).", "lab_check": "For nuclei other than transition-metal guests' own, the method passed its check against 73 measured couplings of 45 centres: HSE06's median error in a coupling's size was 7%, with 65 within 30%. DD-PBE0's was 7%, r²SCAN's 10% and PBEsol's 19%. HSE06's median error in 16 measured quadrupole couplings' sizes was 8%, and 58 of 71 centres had the point group of their source's model. Signs weren't checked, and many of the measured values were read from abstracts or from others' tables. Another 8 measured centres have no finished calculation.", "known_error": "In tests in HSE06 on a few centres, the largest coupling of the atom with the most spin changed by up to 7% in a cell twice as large (5 centres, in SiC, AlN, Si₃N₄ and HfO₂), by up to 3% with a higher cutoff and finer grids (9 centres), and by under 1% when relaxed further (10). In the first two of those tests, weaker couplings changed by up to 11% and 6%. All of those were at the Γ point. For five more centres in smaller cells of InGaZnO₄, In₂O₃ and ZnO, three of them at a mean-value point, the higher cutoff and finer grids changed none by over 4%. In narrower gaps the spin reaches further, and the errors are larger: for Se⁺ in Si, in PBEsol, 512 sites on a mesh changed the nearest Si's coupling by about 20%, and a weaker one by over a factor of two. Each PAW file was tested on a few small radicals or free ions, against all-electron X2C in PySCF in the same functional, with the coupling's operator by our own code. Each isotope below has VASP's error in a for the worst test with s-like spin, and for the worst with pure p or d spin, whose a comes from polarisation alone, where there was such a test. Those errors are percentages of the all-electron HSE06 value, and a positive one lies on the side away from zero. With p or d spin, much of r²SCAN's and PBEsol's difference from HSE06 in a is this error in the core's treatment, so b and the atoms' spins compare the functionals more fairly. The field gradients weren't tested in that way. Quadrupole couplings of B, Zn, Ga, Ge and In may be somewhat off. Searching 61 defects again, with three times the random moves, found a lower state at 7 of their 183 stable charges (4%).", "definitions": "Couplings are for H = S·A·I, with the state's whole spin S, and include the sign of the isotope's magnetic moment. The isotropic part a is the contact term. The axial part b is half of the dipolar principal value of largest size, so an axial tensor has a + 2b along its axis and a − b across it. At g = 2, 28.0 MHz splits a line by 1 mT. Vzz is the electric field gradient's principal value of largest size, and η is |Vxx − Vyy|/|Vzz|. In the methods other than HSE06, b and Vzz are from the principal values whose axes lie nearest to HSE06's. An atom's spin is the net spin, in electrons, of all the space that is nearer to it than to any other atom, so a vacancy's is shared among its neighbours. The parts by angular momentum are those within its PAW sphere, which misses much of a diffuse orbital and can take in some of a neighbour's. Places are in Å from the defect's middle. They and the axes are in the Cartesian frame of the primitive cell below. A small v is a vacancy.", "structure_in_HSE06": {"in_words": "One H lies between the sites, with 1 O at 1.00 Å. One Ca lies on a 6-fold site of Ga, with 6 O at 2.14 to 2.31 Å. Those two atoms are 3.09 Å apart.", "atoms_as_element_x_y_z_spin": ["H 0.69 1.12 -0.81 0.00", "Ca -0.69 -1.12 0.81 0.00", "O -0.16 0.69 -0.52 0.00", "O 2.04 1.82 -1.42 0.00", "O -2.80 -1.16 0.47 0.01", "O 1.37 -1.16 1.66 0.00", "Ga -0.90 0.39 -2.24 0.00", "O -0.83 0.54 2.34 0.00", "O -0.82 -2.84 2.34 0.00", "O -0.29 -2.99 -0.48 0.85", "Ga 2.63 1.90 0.35 0.00", "Ga -0.74 2.01 1.00 0.00", "O 1.22 1.91 1.57 0.00", "O -0.38 3.45 -0.23 0.00", "Ga 2.45 0.33 -2.65 0.00", "O 0.54 0.35 -3.37 0.00"]}, "spin_on_all_atoms_by_element": {"HSE06": {"Ca": 0.0, "Ga": -0.01, "H": 0.0, "O": 1.02}, "DD-PBE0": {"Ca": 0.0, "Ga": -0.01, "H": 0.0, "O": 1.02}, "r²SCAN": {"Ca": 0.0, "Ga": -0.02, "H": 0.0, "O": 1.02}, "PBEsol": {"Ca": 0.0, "Ga": -0.01, "H": 0.0, "O": 1.01}}, "isotopes": {"⁴³Ca": {"I": "7/2", "γ/2π_MHz/T": -2.869, "Q_barn": -0.0408, "natural_abundance_percent": 0.135, "tests_on_radicals": {"with s-like spin": {"all_electron_a_in_HSE06_MHz": -299, "VASP's_error_percent": {"HSE06": 2, "r²SCAN": 3, "PBEsol": 3}}, "VASP's_error_in_b_in_HSE06_percent": -3}}, "¹H": {"I": "1/2", "γ/2π_MHz/T": 42.577, "natural_abundance_percent": 99.9885, "tests_on_radicals": {"with s-like spin": {"all_electron_a_in_HSE06_MHz": 1440, "VASP's_error_percent": {"HSE06": 0, "r²SCAN": 1, "PBEsol": 0}}}}, "¹⁷O": {"I": "5/2", "γ/2π_MHz/T": -5.774, "Q_barn": -0.0256, "natural_abundance_percent": 0.038, "tests_on_radicals": {"with s-like spin": {"all_electron_a_in_HSE06_MHz": -275, "VASP's_error_percent": {"HSE06": 3, "r²SCAN": 15, "PBEsol": 6}}, "with pure p spin": {"all_electron_a_in_HSE06_MHz": -58.8, "VASP's_error_percent": {"HSE06": 5, "r²SCAN": 69, "PBEsol": 19}}, "VASP's_error_in_b_in_HSE06_percent": 2}}, "⁶⁹Ga": {"I": "3/2", "γ/2π_MHz/T": 10.248, "Q_barn": 0.171, "natural_abundance_percent": 60.108, "tests_on_radicals": {"with s-like spin": {"all_electron_a_in_HSE06_MHz": 1783, "VASP's_error_percent": {"HSE06": -1, "r²SCAN": -3, "PBEsol": 0}}, "with pure p spin": {"all_electron_a_in_HSE06_MHz": -310, "VASP's_error_percent": {"HSE06": 22, "r²SCAN": 31, "PBEsol": 5}}, "VASP's_error_in_b_in_HSE06_percent": -2}}}, "about_the_shells": "No symmetry was imposed on the runs. The approximate point group has those of the crystal's operations that keep the nearby atoms within 0.07 Å (0.2 Å in a flexible network, if its bonds match), and the main spins and their couplings within 15%, in HSE06 or on a mesh if one was run. Spins and tensors are averaged over it, since the supercell and its k-point often have less symmetry than the defect. Where they split like nuclei by more than that, the group found is too low. A shell is the nuclei of one element that lie about as far from the defect's middle and whose principal values match within about 5% of the largest, by symmetry or by chance. Its values are their mean, and its place, neighbours and axis are those of one of them. Only the defect's own atoms, those with the most spin and the most strongly coupled are given, and none that lies nearly as close to the defect's image in the next cell. The values are for one frozen structure, whose spin can be gathered on fewer atoms than ESR finds. A real centre that hops or tunnels between like distortions shows their average, and one on another of the host's sites may differ.", "approximate_point_group": "C1", "shells": [{"nucleus": "⁴³Ca", "count": 1, "role": "the defect's own", "place_Å": "-0.69 -1.12 0.81", "from_the_nearest_atom_with_the_most_spin_Å": 2.31, "neighbours": "6 O at 2.14 to 2.31 Å", "spin_on_each_atom": {"HSE06": -0.001, "DD-PBE0": -0.001, "r²SCAN": -0.003, "PBEsol": -0.002}, "spin_in_its_sphere_in_HSE06": {"s": -0.001, "d": -0.001}, "isotropic_a_MHz": {"HSE06": 2.2, "DD-PBE0": 2.16, "r²SCAN": 2.74, "PBEsol": 2.19}, "axial_b_MHz": {"HSE06": -0.5, "DD-PBE0": -0.51, "r²SCAN": -0.37, "PBEsol": -0.24}, "principal_values_in_HSE06_MHz": [2.75, 2.65, 1.2], "axis_of_b_in_HSE06": "0.11 0.85 0.51", "quadrupole_coupling_eQVzz/h_MHz": {"HSE06": 4.24, "DD-PBE0": 4.26, "r²SCAN": 4.0, "PBEsol": 3.7}, "η_in_HSE06": 0.59}, {"nucleus": "¹H", "count": 1, "role": "the defect's own", "place_Å": "0.69 1.12 -0.81", "from_the_nearest_atom_with_the_most_spin_Å": 4.24, "neighbours": "1 O at 1.00 Å", "spin_on_each_atom": {"HSE06": 0.0, "DD-PBE0": 0.0, "r²SCAN": 0.0, "PBEsol": 0.0}, "isotropic_a_MHz": {"HSE06": 0.0, "DD-PBE0": -0.02, "r²SCAN": 0.0, "PBEsol": 0.0}, "axial_b_MHz": {"HSE06": 0.88, "DD-PBE0": 0.89, "r²SCAN": 0.77, "PBEsol": 0.62}, "principal_values_in_HSE06_MHz": [1.76, -0.92, -0.84], "axis_of_b_in_HSE06": "0.20 0.98 -0.09"}, {"nucleus": "¹⁷O", "count": 1, "role": "the one with the most spin in HSE06", "place_Å": "-0.29 -2.99 -0.48", "neighbours": "2 Ga at 1.90 to 2.07 Å and 1 Ca at 2.31 Å", "spin_on_each_atom": {"HSE06": 0.848, "DD-PBE0": 0.861, "r²SCAN": 0.709, "PBEsol": 0.52}, "spin_in_its_sphere_in_HSE06": {"s": 0.013, "p": 0.675}, "isotropic_a_MHz": {"HSE06": -55.8, "DD-PBE0": -57.1, "r²SCAN": -91.3, "PBEsol": -25.0}, "core's_part_of_a_in_HSE06_MHz": 107, "axial_b_MHz": {"HSE06": -126, "DD-PBE0": -127, "r²SCAN": -107, "PBEsol": -76.0}, "principal_values_in_HSE06_MHz": [-307, 71.3, 68.3], "axis_of_b_in_HSE06": "0.99 -0.09 -0.13", "quadrupole_coupling_eQVzz/h_MHz": {"HSE06": -14.1, "DD-PBE0": -14.3, "r²SCAN": -11.2, "PBEsol": -6.93}, "η_in_HSE06": 0.55}, {"nucleus": "⁶⁹Ga", "count": 1, "place_Å": "-0.87 -2.74 -2.28", "from_the_nearest_atom_with_the_most_spin_Å": 1.9, "neighbours": "4 O at 1.80 to 1.90 Å", "spin_on_each_atom": {"HSE06": -0.005, "DD-PBE0": -0.005, "r²SCAN": -0.005, "PBEsol": -0.003}, "spin_in_its_sphere_in_HSE06": {"s": -0.004, "p": -0.009, "d": 0.005}, "isotropic_a_MHz": {"HSE06": -72.3, "DD-PBE0": -71.8, "r²SCAN": -72.9, "PBEsol": -55.2}, "axial_b_MHz": {"HSE06": 1.93, "DD-PBE0": 1.97, "r²SCAN": 1.6, "PBEsol": 1.64}, "principal_values_in_HSE06_MHz": [-75.4, -73.1, -68.4], "axis_of_b_in_HSE06": "-0.48 0.05 0.88", "quadrupole_coupling_eQVzz/h_MHz": {"HSE06": 35.4, "DD-PBE0": 35.9, "r²SCAN": 31.0, "PBEsol": 26.8}, "η_in_HSE06": 0.38}, {"nucleus": "⁶⁹Ga", "count": 1, "place_Å": "-0.71 -4.34 1.03", "from_the_nearest_atom_with_the_most_spin_Å": 2.07, "neighbours": "6 O at 1.94 to 2.07 Å", "spin_on_each_atom": {"HSE06": -0.005, "DD-PBE0": -0.005, "r²SCAN": -0.006, "PBEsol": -0.004}, "spin_in_its_sphere_in_HSE06": {"s": -0.003, "p": -0.005}, "isotropic_a_MHz": {"HSE06": -43.0, "DD-PBE0": -42.4, "r²SCAN": -43.4, "PBEsol": -37.3}, "axial_b_MHz": {"HSE06": -0.52, "DD-PBE0": -0.51, "r²SCAN": -0.57, "PBEsol": -0.32}, "principal_values_in_HSE06_MHz": [-44.0, -42.9, -42.1], "axis_of_b_in_HSE06": "0.83 -0.31 0.46", "quadrupole_coupling_eQVzz/h_MHz": {"HSE06": 16.4, "DD-PBE0": 16.7, "r²SCAN": 13.8, "PBEsol": 11.1}, "η_in_HSE06": 0.46}, {"nucleus": "¹⁷O", "count": 1, "place_Å": "2.03 -4.17 -1.46", "from_the_nearest_atom_with_the_most_spin_Å": 2.78, "neighbours": "3 Ga at 1.84 to 1.98 Å", "spin_on_each_atom": {"HSE06": 0.067, "DD-PBE0": 0.062, "r²SCAN": 0.108, "PBEsol": 0.123}, "spin_in_its_sphere_in_HSE06": {"s": 0.002, "p": 0.061}, "isotropic_a_MHz": {"HSE06": -14.4, "DD-PBE0": -14.4, "r²SCAN": -20.6, "PBEsol": -12.0}, "core's_part_of_a_in_HSE06_MHz": 9.99, "axial_b_MHz": {"HSE06": -12.0, "DD-PBE0": -11.1, "r²SCAN": -18.1, "PBEsol": -19.2}, "principal_values_in_HSE06_MHz": [-38.4, -2.54, -2.27], "axis_of_b_in_HSE06": "0.90 -0.32 -0.28", "quadrupole_coupling_eQVzz/h_MHz": {"HSE06": 4.1, "DD-PBE0": 4.18, "r²SCAN": 3.27, "PBEsol": 3.03}, "η_in_HSE06": 0.5}, {"nucleus": "¹⁷O", "count": 1, "place_Å": "-2.58 -4.18 0.53", "from_the_nearest_atom_with_the_most_spin_Å": 2.77, "neighbours": "3 Ga at 1.86 to 1.95 Å", "spin_on_each_atom": {"HSE06": 0.037, "DD-PBE0": 0.035, "r²SCAN": 0.056, "PBEsol": 0.069}, "spin_in_its_sphere_in_HSE06": {"s": 0.001, "p": 0.034}, "isotropic_a_MHz": {"HSE06": -7.19, "DD-PBE0": -7.4, "r²SCAN": -8.93, "PBEsol": -5.03}, "core's_part_of_a_in_HSE06_MHz": 5.56, "axial_b_MHz": {"HSE06": -6.99, "DD-PBE0": -6.66, "r²SCAN": -9.91, "PBEsol": -11.1}, "principal_values_in_HSE06_MHz": [-21.2, -0.34, -0.06], "axis_of_b_in_HSE06": "0.72 0.38 -0.58", "quadrupole_coupling_eQVzz/h_MHz": {"HSE06": 6.7, "DD-PBE0": 6.71, "r²SCAN": 6.16, "PBEsol": 5.83}, "η_in_HSE06": 0.14}, {"nucleus": "⁶⁹Ga", "count": 1, "place_Å": "2.40 -5.72 -2.64", "from_the_nearest_atom_with_the_most_spin_Å": 4.39, "neighbours": "6 O at 1.94 to 2.07 Å", "spin_on_each_atom": {"HSE06": 0.0, "DD-PBE0": 0.0, "r²SCAN": 0.0, "PBEsol": 0.0}, "spin_in_its_sphere_in_HSE06": {"d": 0.001}, "isotropic_a_MHz": {"HSE06": -9.81, "DD-PBE0": -9.01, "r²SCAN": -15.3, "PBEsol": -12.0}, "axial_b_MHz": {"HSE06": 0.79, "DD-PBE0": 0.76, "r²SCAN": 0.87, "PBEsol": 0.78}, "principal_values_in_HSE06_MHz": [-10.7, -10.5, -8.22], "axis_of_b_in_HSE06": "-0.16 0.79 0.60", "quadrupole_coupling_eQVzz/h_MHz": {"HSE06": 12.8, "DD-PBE0": 12.9, "r²SCAN": 12.5, "PBEsol": 12.4}, "η_in_HSE06": 0.38}], "agreement_between_methods": {"about": "Each is against HSE06. The overlap is 1 − Σ|s − s′|/Σ(|s| + |s′|) over all atoms, and is 1 where their spins are the same. The counts and the mean are over the shells above that have a principal value of 5 MHz or more in HSE06, and the mean is of the changes' sizes, in the principal value whose axis lies nearest to that of HSE06's largest. DD-PBE0 has nearly HSE06's share of exact exchange in this host, so their agreement is little test.", "DD-PBE0": {"overlap_of_the_atoms'_spins": 0.99, "shells_with_the_same_sign_of_a": "6 of 6", "same_strongest_shell": true, "mean_change_in_the_largest_principal_value_percent": 3}, "r²SCAN": {"overlap_of_the_atoms'_spins": 0.86, "shells_with_the_same_sign_of_a": "6 of 6", "same_strongest_shell": true, "mean_change_in_the_largest_principal_value_percent": 23}, "PBEsol": {"overlap_of_the_atoms'_spins": 0.68, "shells_with_the_same_sign_of_a": "6 of 6", "same_strongest_shell": true, "mean_change_in_the_largest_principal_value_percent": 27}}, "host_crystal": {"space_group": "C2/m", "primitive_cell_Å": ["0.0000 3.0398 0.0000", "-1.3888 0.0000 5.6410", "6.1283 -1.5199 0.0022"], "supercell_matrix": [[-2, -2, -1], [-4, 1, 0], [1, -1, -2]], "nearest_image_Å": 12.6}, "run_times": ["a rough start in PBEsol or PBEsol+U, an HSE06 relaxation, and the couplings in HSE06 and then in the three other methods, in VASP (171 atoms): 9,504 s on 32 vCPUs (AMD EPYC)."]}